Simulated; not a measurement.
{"formula": "Ba6As2NS", "space_group": "P2_1/c", "property": "orbital make-up of the electronic states", "method": {"name": "r²SCAN+rVV10, with Löwdin's projections of the states", "program": "our DFT code", "known_error": "In our tests on 61 crystals, our DFT code and VASP agreed within 0.05 eV on a centre and 1 point on a share nine times in ten, but another choice of orbitals often changes a share by 10 to 60% of itself, and typically moves a centre by 0.1 eV, or by 0.3 for an early metal's d and 0.7 for a metal's p."}, "notes": ["Our DFT code projects the states on free atoms' orbitals, made orthogonal by Löwdin's method, and our own script averages over energy, so counts and shares are approximate.", "A shell's centre is the mean energy of the middle 80% of its filled states, over all its element's atoms, and its marks are the means around their 10% and 90% points. Its count includes its share of the bonds, so a formally empty shell has one too.", "What a shell has below the lowest energy that is counted, as in the 2s bands of N, O and F, is left out, so its count can be short.", "Energies are from the Fermi level, and states are counted down to −12 eV, or −17 for Ba 5p and As 4s. A shell may have gaps between its marks, so its centre is a mean and needn't be a level. Weight in a distant band can pull a mark far out, and the centre too.", "Densities of states are of both spins, and are converged to about 5%, except beside narrow peaks and in dips. Those at the Fermi level are averaged over about 0.1 eV, so beside a steep edge they take in its tail.", "The rest of the states lies in shells that aren't named, such as most elements' outer s, or in no orbital, as between the atoms. Most metals' empty p shells aren't projected on, so their neighbours' counts and shares take in part of that weight.", "The empty d shell of Ba is projected on for the shares, and not for the counts.", "The d shell of Ba is wide enough to take in part of the neighbours' states, so its weight at the Fermi level can be too high.", "These states are calculated without spin–orbit coupling, which would split Ba 5p."], "caution": "The crystal's structure or ground state is in some doubt; see the notes after the results.", "values": {"filled_shells": {"Ba 5p": {"electrons_per_atom": 6.0, "centre_eV": -14.24, "lower_mark_eV": -14.9, "upper_mark_eV": -13.4}, "As 4s": {"electrons_per_atom": 1.8, "centre_eV": -10.08, "lower_mark_eV": -10.9, "upper_mark_eV": -10.0}, "As 4p": {"electrons_per_atom": 4.8, "centre_eV": -2.13, "lower_mark_eV": -2.6, "upper_mark_eV": -1.7}, "N 2p": {"electrons_per_atom": 4.8, "centre_eV": -1.85, "lower_mark_eV": -2.4, "upper_mark_eV": -1.6}, "S 3p": {"electrons_per_atom": 5.3, "centre_eV": -3.68, "lower_mark_eV": -3.8, "upper_mark_eV": -2.8}}, "states_at_the_fermi_level_per_eV_per_atom": 0.29, "mean_states_per_eV_per_atom_in_ranges_from_the_fermi_level": {"−1.5 to 0 eV": 0.068, "−0.3 to 0 eV": 0.29, "0 to 0.3 eV": 0.45, "0 to 1.5 eV": 0.78}, "shares_at_the_fermi_level_percent": {"Ba 5d": 69, "As 4p": 7, "N 2p": 1, "S 3p": 1, "As 4s": 1, "the rest": 20}, "states_at_the_fermi_level_per_eV_per_atom_of_its_element": {"Ba 5d": 0.33, "As 4s": 0.015, "As 4p": 0.1, "N 2p": 0.042, "S 3p": 0.037}}, "structure": {"cell": {"a": 7.417, "b": 8.446, "c": 13.2, "beta": 124.26}, "sites": [["Ba", "4e", 0.1041, 0.2067, 0.4391], ["Ba", "4e", 0.2408, 0.6747, 0.4394], ["Ba", "4e", 0.3557, 0.0427, 0.233], ["As", "4e", 0.204, 0.0952, 0.7485], ["N", "2a", 0, 0, 0], ["S", "2d", 0.5, 0, 0.5]], "relaxed_in": "r²SCAN+rVV10", "starting_structure": "a calculated one from the Alexandria database"}, "ground_state": {"method": "r²SCAN+rVV10", "program": "our DFT code", "energy_above_hull_meV_per_atom": 66, "magnetic_order": "ferromagnetic", "kind_of_order_is_decided_in_this_method": false}, "notes_on_the_results": {"notes": ["Within 1.5 eV of the Fermi level the density of states, per eV and atom and averaged over about 0.1 eV, is highest (1.11) at +0.65 eV. It stays above half of that from +0.38 to +1.38 eV. Unaveraged, it is under 0.002, as in a gap or a very light band, from about −1.48 to −0.73 eV.", "The remaining notes are on the crystal's structure and ground state.", "The magnetic order is undecided, since a rougher run with opposed spins, which are slight within the atomic spheres, ended near or below parallel spins and wasn't followed up. DFT often gives a metal weak moments that the real one lacks, so this one's may not be real."]}, "run_times": {"this_property": ["Our DFT code, r²SCAN+rVV10 single point with density of states, 2 runs (20 atoms, 100 k-points, 432-point k-mesh for the density of states, spin-polarised): 6.8 to 7.2 min each on 16 vCPUs (Intel Xeon).", "Of these, the runs added for the analysis of the shells (methods run: r²SCAN+rVV10) used 1.9 vCPU-hours.", "Of these, the runs added for the analysis of the Fermi level (methods run: r²SCAN+rVV10) used 1.8 vCPU-hours.", "A calculation may also rest on runs that weren't added for it."]}}